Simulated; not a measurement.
{"formula": "NbPt9Al2", "space_group": "P4/mmm", "property": "relaxed structure and formation energy", "method": {"name": "r²SCAN", "program": "our DFT code", "known_error": "On alloys and other crystals with few anions or none in our tests, it missed measured formation enthalpies by 0.05 eV per atom and volumes by 1.5% on average. Its competing phases and elements may have used any of our builds. Put on one zero, their energies agreed within 0.13 meV per atom in nine of ten, but about one magnetic run in fifty ended in another state."}, "notes": ["A learned potential took the relaxation's first steps, and DFT finished it. No distortion of lower symmetry was looked for, except any that an order of spins or orbitals brings, so the crystal may be unstable against one.", "The values with spin–orbit coupling rest on a further run, with no atom moved. All the others leave it out. In our tests on six compounds, our DFT code and VASP differed by 0.01 eV per atom on average in the coupling's effect on the formation energy.", "The hull is built from a list of measured and predicted phases of these elements, in the same method. Most of those were relaxed by a learned potential and then loosely by DFT, which in a few left the potential's cell as it was.", "In our tests the cohesive energies of 22 transition metals missed by 0.4 eV per atom on average, and a compound carries its elements' errors in proportion.", "The states at the Fermi level are averaged over about 0.1 eV.", "A label such as Pt1 counts that element's sites, in the structure's order.", "The formation energy is relative to bcc Nb, fcc Pt and fcc Al.", "Our list of phases has no other structure of this formula, so none was compared."], "structure": {"cell": {"a": 3.927, "c": 11.72}, "sites": [["Nb", "1a", 0, 0, 0], ["Pt", "1c", 0.5, 0.5, 0], ["Pt", "2e", 0, 0.5, 0.5], ["Pt", "2h", 0.5, 0.5, 0.3339], ["Pt", "4i", 0, 0.5, 0.167], ["Al", "2g", 0, 0, 0.3418]], "relaxed_in": "r²SCAN", "before_relaxation": {"source": "a calculated one from the Alexandria database", "space_group": "P4/mmm", "cell": {"a": 3.956, "c": 11.821}, "sites": [["Nb", "1a", 0, 0, 0], ["Pt", "1c", 0.5, 0.5, 0], ["Pt", "2e", 0, 0.5, 0.5], ["Pt", "2h", 0.5, 0.5, 0.3342], ["Pt", "4i", 0, 0.5, 0.1673], ["Al", "2g", 0, 0, 0.342]]}}, "values": {"formation_energy_eV_per_atom": -0.74, "energy_above_hull_meV_per_atom": 0, "cohesive_energy_eV_per_atom": 6.13, "band_gap_eV": 0.0, "states_at_fermi_level_per_eV_per_atom": 0.4, "unenhanced_sommerfeld_coefficient_mJ_per_K2_per_mol_of_atoms": 0.94, "density_g_per_cm3": 17.48, "volume_Å3_per_atom": 15.06, "magnetic_order": "none", "formation_energy_with_spin_orbit_eV_per_atom": -0.713, "band_gap_with_spin_orbit_eV": 0.0, "states_at_fermi_level_with_spin_orbit_per_eV_per_atom": 0.4, "dimensions_of_bonding": 3, "is_polar": false, "nearest_neighbours_Å": {"Pt–Al": 2.7, "Pt–Pt": 2.76, "Nb–Pt": 2.77}, "neighbours": {"Nb": "12 Pt (8 at 2.77 and 4 at 2.78 Å) [cuboctahedron]", "Pt1": "8 Pt at 2.77 Å and 4 Nb at 2.78 Å [cuboctahedron]", "Pt2": "4 Al at 2.70 Å and 8 Pt (4 at 2.76 and 4 at 2.78 Å) [cuboctahedron]", "Pt3": "8 Pt (4 at 2.76 and 4 at 2.77 Å) and 4 Al at 2.78 Å [cuboctahedron]", "Pt4": "8 Pt (4 at 2.77 and 4 at 2.78 Å), 2 Nb at 2.77 Å and 2 Al at 2.84 Å [cuboctahedron]", "Al": "12 Pt (4 at 2.70, 4 at 2.78 and 4 at 2.84 Å) [cuboctahedron]"}, "shortest_distances_of_other_pairs_Å": {"Al–Al": 3.71, "Nb–Nb": 3.93}, "lowest_mixture_of_other_formulas": [{"formula": "NbPt12Al3", "space_group": "P4/mmm", "share_of_atoms": 0.889, "formation_energy_eV_per_atom": -0.738, "structure_is_from": "Alexandria"}, {"formula": "NbPt3", "space_group": "Pmmn", "share_of_atoms": 0.111, "formation_energy_eV_per_atom": -0.724, "structure_is_from": "the Materials Project"}], "energy_above_that_mixture_meV_per_atom": -4}, "notes_on_the_results": {"notes": ["The relaxed crystal is itself among the listed phases, one built by analogy with a form of NbNi₉Al₂.", "No lower state came from starting with parallel spins."]}, "run_times": {"relaxation_and_ground_state": ["The learned potential PET-MAD, first guess at the structure, which DFT may not use (12 atoms): 11 s on 4 vCPUs (AMD EPYC).", "Our DFT code, r²SCAN single point, 5 runs (12 atoms): from 12 s (50 k-points, spin-polarised) to 22 s (486 k-points) on 4 vCPUs (AMD EPYC), summing to 89 s.", "Our DFT code, r²SCAN relaxation (12 atoms, 196 k-points, 5 steps): 9 s on 16 vCPUs (AMD EPYC).", "Our DFT code, r²SCAN single point with band energies (12 atoms, 256 k-points, bands at 126 k-points): 10 s on 16 vCPUs (AMD EPYC).", "Our DFT code, r²SCAN single point with density of states (12 atoms, 128 k-points, 1,024-point k-mesh for the density of states): 10 s on 16 vCPUs (AMD EPYC).", "Our DFT code, r²SCAN+SOC single point with density of states (12 atoms, 128 k-points, 1,024-point k-mesh for the density of states): 29 s on 16 vCPUs (AMD EPYC).", "Together these used 22 vCPU-minutes."]}}